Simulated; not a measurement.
{"formula": "NaSbSeS", "space_group": "R3m", "property": "orbital make-up of the electronic states", "method": {"name": "r²SCAN, with Löwdin's projections of the states", "program": "our DFT code", "known_error": "In our tests on 61 crystals, our DFT code and VASP agreed within 0.05 eV on a centre and 1 point on a share nine times in ten, but another choice of orbitals often changes a share by 10 to 60% of itself, and typically moves a centre by 0.1 eV, or by 0.3 for an early metal's d and 0.7 for a metal's p."}, "notes": ["Our DFT code projects the states on free atoms' orbitals, made orthogonal by Löwdin's method, and our own script averages over energy, so counts and shares are approximate.", "A shell's centre is the mean energy of the middle 80% of its filled states, over all its element's atoms, and its marks are the means around their 10% and 90% points. Its count includes its share of the bonds, so a formally empty shell has one too.", "Energies are from the valence-band top, and states are counted down to −17 eV. A shell may have gaps between its marks, so its centre is a mean and needn't be a level. Weight in a distant band can pull a mark far out, and the centre too.", "The shares of the highest filled and the lowest empty state are means over any states that are degenerate with them. Those within 0.3 eV can differ, since a flatter band nearby can outweigh that state.", "The rest of the states lies in shells that aren't named, such as most elements' outer s, or in no orbital, as between the atoms. Most metals' empty p shells aren't projected on, so their neighbours' counts and shares take in part of that weight.", "These states are calculated without spin–orbit coupling, which would split Sb 5p and Se 4p.", "The remaining notes are on the crystal's structure and ground state.", "With spin–orbit coupling a gap in r²SCAN is usually too narrow, so it needn't be nearer the real one than the gap without."], "caution": "The crystal's structure or ground state is in some doubt; see the notes after the results.", "structure": {"cell": {"a": 4.042, "c": 20.616}, "sites": [["Na", "3a", 0, 0, 0], ["Sb", "3a", 0, 0, 0.4914], ["Se", "3a", 0, 0, 0.2391], ["S", "3a", 0, 0, 0.7499]], "relaxed_in": "r²SCAN", "starting_structure": "a calculated one from the Alexandria database"}, "values": {"filled_shells": {"Sb 5s": {"electrons_per_atom": 2.0, "centre_eV": -7.89, "lower_mark_eV": -12.2, "upper_mark_eV": -0.4}, "Sb 5p": {"electrons_per_atom": 2.3, "centre_eV": null, "lower_mark_eV": null, "upper_mark_eV": -2.5}, "Se 4p": {"electrons_per_atom": 4.7, "centre_eV": -2.31, "lower_mark_eV": -5.0, "upper_mark_eV": -0.6}, "S 3p": {"electrons_per_atom": 4.8, "centre_eV": -2.5, "lower_mark_eV": -5.0, "upper_mark_eV": -0.6}}, "shares_within_0.3_eV_of_the_valence_band_top_percent": {"S 3p": 39, "Se 4p": 38, "Sb 5s": 18, "Sb 5p": 2, "the rest": 3}, "shares_within_0.3_eV_of_the_conduction_band_bottom_percent": {"Sb 5p": 64, "Se 4p": 9, "S 3p": 3, "Sb 5s": 1, "the rest": 24}, "shares_of_the_highest_filled_state_percent": {"S 3p": 40, "Se 4p": 38, "Sb 5s": 19, "Sb 5p": 1, "the rest": 2}, "shares_of_the_lowest_empty_state_percent": {"Sb 5p": 66, "Se 4p": 3, "the rest": 30}}, "ground_state": {"method": "r²SCAN", "program": "our DFT code", "energy_above_hull_meV_per_atom": 52, "magnetic_order": "none"}, "notes_on_the_results": {"notes": ["Part of Sb 5p lies far down, among the s bands, which pull its lower mark down to −11.5 eV, and can pull its centre too, which comes out at −4.40 eV, so neither is given as a value.", "The remaining notes are on the crystal's structure and ground state.", "Without spin–orbit coupling, a narrow gap in r²SCAN of a compound of Sb, Te, Hg or Tl can be too wide as well as too narrow."]}, "run_times": {"this_property": ["Our DFT code, r²SCAN single point with density of states (4 atoms, 7×7×7 k-mesh, 16×16×16 k-mesh for the density of states): 79 s on 4 vCPUs (Intel Xeon)."]}}